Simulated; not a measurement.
{"formula": "K5CoO2Se", "space_group": "P4/mmm", "property": "effective masses", "method": {"name": "r²SCAN+rVV10 without spin–orbit coupling or phonons, as the bare bands' conductivity masses, averaged over each edge's carriers at 300 K", "program": "The DFT code and BoltzTraP2 26.3.1", "known_error": "We have no test on magnets or on bands as narrow as its holes', whose masses depend strongly on the functional, and whose real carriers often hop as small polarons."}, "notes": ["A carrier's mass is the harmonic mean over directions.", "The distance to the next band is the least at one k-point, among the states within 0.1 eV of the edge.", "The moments are held in their order, which a real crystal may have lost at 300 K. Another order, even of nearly the same energy, can halve or double a heavy mass.", "Values are capped at 50 mₑ. A heavier mass is only rough, and the interpolation's noise can make it far too light.", "The remaining notes are on the crystal's structure and ground state.", "Without a U, the gap in r²SCAN+rVV10 of a compound with moments on an open d shell can be several times too narrow.", "r²SCAN+rVV10 can choose the wrong magnetic order, or give one to a crystal that really has none."], "caution": "Some of these results are doubtful; see the notes after them.", "values": {"electron_mass_mₑ": 0.93, "electron_masses_by_direction_mₑ": {"in the ab plane": 0.79, "along c": 1.4}, "electron_density_of_states_mass_mₑ": 1.4, "effective_density_of_conduction_states_at_300_K_per_cm3": 4.3e+19, "distance_to_the_next_conduction_band_of_its_spin_eV": 0.0, "hole_mass_mₑ": 25, "hole_masses_by_direction_mₑ": {"in the ab plane": 17, "along c": "over 50"}, "hole_density_of_states_mass_mₑ": 12, "effective_density_of_valence_states_at_300_K_per_cm3": 1e+21, "distance_to_the_next_valence_band_of_its_spin_eV": 0.01}, "structure": {"cell": {"a": 5.258, "c": 8.688}, "sites": [["K", "1a", 0, 0, 0], ["K", "4i", 0, 0.5, 0.2625], ["Co", "1b", 0, 0, 0.5], ["O", "2g", 0, 0, 0.3003], ["Se", "1c", 0.5, 0.5, 0]], "relaxed_in": "r²SCAN+rVV10", "starting_structure": "a calculated one, made by putting other elements into a structure from the Materials Project or the Crystallography Open Database and relaxing it with the learned potential PET-OMat"}, "ground_state": {"method": "r²SCAN+rVV10", "program": "dft", "energy_above_hull_meV_per_atom": 0, "magnetic_order": "antiferromagnetic"}, "notes_on_the_results": {"notes": ["Holes: 16.9 mₑ in the ab plane and 7200 along c, with a harmonic mean of 25.4. Their density-of-states mass, with all bands and valleys, is 11.9 mₑ. At the edge's own wavevector, the next band of its spin lies 0.09 eV lower. Among the states within 0.1 eV of the edge, that vertical distance falls to about 0.01 eV.", "The gap of these bands, 0.78 eV, is well under HSE06's, 2.31, but HSE06 can overstate the gaps of such compounds, so either may be the nearer.", "The magnetic cell is twice as large as the crystal's primitive cell. That folds the bands, so the next band can be the same one, brought from another wavevector."]}, "run_times": {"this_property": ["r²SCAN+rVV10 single point with band energies, 7 runs (18 atoms, 75 k-points, spin-polarised): from 17 s (bands at 1 k-point) to 1.9 min (bands at 320 k-points) on 16 vCPUs, summing to 5.6 min.", "BoltzTraP2, band interpolation and Boltzmann transport (18 atoms, 8 bands, 198 irreducible k-points): 7 s on 4 vCPUs (AMD EPYC).", "Together these used 90 vCPU-minutes."]}}